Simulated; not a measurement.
{"series": "Ions by the loss of Me from MMeI3, in the gas", "what_changes": "the central atom, M", "about": "These values are gathered from the members' own records, and the series may have further members that aren't given here. A pair of members is compared in the methods that have both. The methods disagree on it if two put it in opposite orders, each by more than any stated margin, and it's otherwise too close to tell if one is within that margin. Signs are counted likewise. A percentage is null where the mean size is within the margin. Agreement between methods doesn't show that they're right.", "quantities": [{"quantity": "the threshold at 0 K of dissociative attachment, with the electron on what is lost, in eV", "methods_and_checks": ["A threshold is the least energy that an electron has to bring for the parts at rest, with no barrier or resonance calculated, and a negative one means that the step gives out energy. Single points in PySCF, in a triple-zeta basis with diffuse functions (quadruple zeta for CCSD(T)), on ωB97X-D3(BJ) structures, with a shared spin–orbit shift and, unless the value is vertical, zero-point energy. A member may never have been made. Each ion has the lowest form that any start reached. Other isomers weren't searched for, and may lie lower. Thresholds of attachment aren't checked against measurements."], "members": [{"member": "e⁻ + SiMeI3 → SiI3 + CH3⁻", "ωB97M-V": 3.65, "PBE0-D3(BJ)": 3.56, "r²SCAN-D4": 3.41, "B2GP-PLYP-D3(BJ)": 3.57, "CCSD(T)": 3.56}, {"member": "e⁻ + GeMeI3 → GeI3 + CH3⁻", "ωB97M-V": 2.93, "PBE0-D3(BJ)": 2.94, "r²SCAN-D4": 2.78, "B2GP-PLYP-D3(BJ)": 2.98, "CCSD(T)": 2.96}, {"member": "e⁻ + SnMeI3 → SnI3 + CH3⁻", "ωB97M-V": 2.6, "PBE0-D3(BJ)": 2.59, "r²SCAN-D4": 2.44, "B2GP-PLYP-D3(BJ)": 2.59, "CCSD(T)": 2.59}], "agreement": {"margin": 0.05, "all methods": {"on_each_member's_sign": {"agree": 3, "disagree": 0}, "on_each_pair's_order": {"agree": 3, "disagree": 0}}, "PBE0-D3(BJ) against ωB97M-V": {"on_each_member's_sign": {"agree": 3, "disagree": 0}, "on_each_pair's_order": {"agree": 3, "disagree": 0}, "mean_difference": -0.03, "mean_absolute_difference_as_percent_of_the_mean_size": 1.2, "mean_absolute_difference_in_changes_between_members_as_percent_of_their_mean_size": 9.5}, "r²SCAN-D4 against ωB97M-V": {"on_each_member's_sign": {"agree": 3, "disagree": 0}, "on_each_pair's_order": {"agree": 3, "disagree": 0}, "mean_difference": -0.183, "mean_absolute_difference_as_percent_of_the_mean_size": 6.0, "mean_absolute_difference_in_changes_between_members_as_percent_of_their_mean_size": 8.6}, "B2GP-PLYP-D3(BJ) against ωB97M-V": {"on_each_member's_sign": {"agree": 3, "disagree": 0}, "on_each_pair's_order": {"agree": 3, "disagree": 0}, "mean_difference": -0.0133, "mean_absolute_difference_as_percent_of_the_mean_size": 1.5, "mean_absolute_difference_in_changes_between_members_as_percent_of_their_mean_size": 12.4}, "CCSD(T) against ωB97M-V": {"on_each_member's_sign": {"agree": 3, "disagree": 0}, "on_each_pair's_order": {"agree": 3, "disagree": 0}, "mean_difference": -0.0233, "mean_absolute_difference_as_percent_of_the_mean_size": 1.4, "mean_absolute_difference_in_changes_between_members_as_percent_of_their_mean_size": 11.4}}}, {"quantity": "the threshold at 0 K of dissociative ionisation, in eV", "methods_and_checks": ["A threshold is the least energy that an electron has to bring for the parts at rest, with no barrier or resonance calculated, and a negative one means that the step gives out energy. Single points in PySCF, in a triple-zeta basis with diffuse functions (quadruple zeta for CCSD(T)), on ωB97X-D3(BJ) structures, with a shared spin–orbit shift and, unless the value is vertical, zero-point energy. A member may never have been made. Each ion has the lowest form that any start reached. Other isomers weren't searched for, and may lie lower. The check that follows covers only the members that are marked as within it. On 16 measured thresholds of dissociative ionisation (of halomethanes, three hydrides and three carbonyls), ωB97M-V is off by a mean of 0.25 eV (2.1%), which passes the limit of 3% that was set beforehand, as do its trends."], "members": [{"member": "e⁻ + SiMeI3 → SiI3⁺ + CH3 + 2 e⁻", "ωB97M-V": 10.92, "PBE0-D3(BJ)": 10.78, "r²SCAN-D4": 10.59, "B2GP-PLYP-D3(BJ)": 10.7, "CCSD(T)": 10.81}, {"member": "e⁻ + GeMeI3 → GeI3⁺ + CH3 + 2 e⁻", "ωB97M-V": 10.63, "PBE0-D3(BJ)": 10.49, "r²SCAN-D4": 10.32, "B2GP-PLYP-D3(BJ)": 10.45, "CCSD(T)": 10.56}, {"member": "e⁻ + SnMeI3 → SnI3⁺ + CH3 + 2 e⁻", "ωB97M-V": 10.39, "PBE0-D3(BJ)": 10.23, "r²SCAN-D4": 10.08, "B2GP-PLYP-D3(BJ)": 10.19, "CCSD(T)": 10.29}], "agreement": {"margin": 0.05, "all methods": {"on_each_member's_sign": {"agree": 3, "disagree": 0}, "on_each_pair's_order": {"agree": 3, "disagree": 0}}, "PBE0-D3(BJ) against ωB97M-V": {"on_each_member's_sign": {"agree": 3, "disagree": 0}, "on_each_pair's_order": {"agree": 3, "disagree": 0}, "mean_difference": -0.147, "mean_absolute_difference_as_percent_of_the_mean_size": 1.4, "mean_absolute_difference_in_changes_between_members_as_percent_of_their_mean_size": 3.8}, "r²SCAN-D4 against ωB97M-V": {"on_each_member's_sign": {"agree": 3, "disagree": 0}, "on_each_pair's_order": {"agree": 3, "disagree": 0}, "mean_difference": -0.317, "mean_absolute_difference_as_percent_of_the_mean_size": 3.0, "mean_absolute_difference_in_changes_between_members_as_percent_of_their_mean_size": 3.8}, "B2GP-PLYP-D3(BJ) against ωB97M-V": {"on_each_member's_sign": {"agree": 3, "disagree": 0}, "on_each_pair's_order": {"agree": 3, "disagree": 0}, "mean_difference": -0.2, "mean_absolute_difference_as_percent_of_the_mean_size": 1.9, "mean_absolute_difference_in_changes_between_members_as_percent_of_their_mean_size": 7.5}, "CCSD(T) against ωB97M-V": {"on_each_member's_sign": {"agree": 3, "disagree": 0}, "on_each_pair's_order": {"agree": 3, "disagree": 0}, "mean_difference": -0.0933, "mean_absolute_difference_as_percent_of_the_mean_size": 0.9, "mean_absolute_difference_in_changes_between_members_as_percent_of_their_mean_size": 7.5}}}, {"quantity": "the threshold at 0 K of dissociative attachment, with the electron on what remains, in eV", "methods_and_checks": ["A threshold is the least energy that an electron has to bring for the parts at rest, with no barrier or resonance calculated, and a negative one means that the step gives out energy. Single points in PySCF, in a triple-zeta basis with diffuse functions (quadruple zeta for CCSD(T)), on ωB97X-D3(BJ) structures, with a shared spin–orbit shift and, unless the value is vertical, zero-point energy. A member may never have been made. Each ion has the lowest form that any start reached. Other isomers weren't searched for, and may lie lower. Thresholds of attachment aren't checked against measurements."], "members": [{"member": "e⁻ + SiMeI3 → SiI3⁻ + CH3", "ωB97M-V": 0.35, "PBE0-D3(BJ)": 0.36, "r²SCAN-D4": 0.24, "B2GP-PLYP-D3(BJ)": 0.37, "CCSD(T)": 0.36}, {"member": "e⁻ + GeMeI3 → GeI3⁻ + CH3", "ωB97M-V": -0.83, "PBE0-D3(BJ)": -0.81, "r²SCAN-D4": -0.98, "B2GP-PLYP-D3(BJ)": -0.76, "CCSD(T)": -0.76}, {"member": "e⁻ + SnMeI3 → SnI3⁻ + CH3", "ωB97M-V": -1.26, "PBE0-D3(BJ)": -1.29, "r²SCAN-D4": -1.46, "B2GP-PLYP-D3(BJ)": -1.33, "CCSD(T)": -1.26}], "agreement": {"margin": 0.05, "all methods": {"on_each_member's_sign": {"agree": 3, "disagree": 0}, "on_each_pair's_order": {"agree": 3, "disagree": 0}}, "PBE0-D3(BJ) against ωB97M-V": {"on_each_member's_sign": {"agree": 3, "disagree": 0}, "on_each_pair's_order": {"agree": 3, "disagree": 0}, "mean_difference": 0.0, "mean_absolute_difference_as_percent_of_the_mean_size": 2.5, "mean_absolute_difference_in_changes_between_members_as_percent_of_their_mean_size": 3.1}, "r²SCAN-D4 against ωB97M-V": {"on_each_member's_sign": {"agree": 3, "disagree": 0}, "on_each_pair's_order": {"agree": 3, "disagree": 0}, "mean_difference": -0.153, "mean_absolute_difference_as_percent_of_the_mean_size": 18.9, "mean_absolute_difference_in_changes_between_members_as_percent_of_their_mean_size": 5.6}, "B2GP-PLYP-D3(BJ) against ωB97M-V": {"on_each_member's_sign": {"agree": 3, "disagree": 0}, "on_each_pair's_order": {"agree": 3, "disagree": 0}, "mean_difference": 0.00667, "mean_absolute_difference_as_percent_of_the_mean_size": 6.6, "mean_absolute_difference_in_changes_between_members_as_percent_of_their_mean_size": 8.7}, "CCSD(T) against ωB97M-V": {"on_each_member's_sign": {"agree": 3, "disagree": 0}, "on_each_pair's_order": {"agree": 3, "disagree": 0}, "mean_difference": 0.0267, "mean_absolute_difference_as_percent_of_the_mean_size": 3.3, "mean_absolute_difference_in_changes_between_members_as_percent_of_their_mean_size": 4.3}}}]}